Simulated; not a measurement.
{"formula": "VCrC2", "space_group": "R-3m", "property": "magnetic moments under pressure", "method": {"name": "r²SCAN, from cells of slightly less and more volume with the shape and atoms relaxed, at 0 K", "program": "dft", "known_error": "In our tests of r²SCAN on three strongly magnetic metals, the net moment's fall with pressure was within 12% of the measured one in two of them, but three times too small in YFe₂, and in 29 crystals whose d ln m/d ln V was 1 or more, another meta-GGA found no magnetic order in half, and typically differed by a factor of two in the rest."}, "notes": ["The remaining notes are on the crystal's structure and ground state.", "r²SCAN puts the magnetic metals Cr, Fe and Co too low in energy beside many of their compounds, so one that has been made can seem unstable, most of all where that element is among its competing phases.", "r²SCAN can give a metal moments that are too large, or that the real one lacks, and can choose the wrong order."], "caution": "The crystal's structure or ground state is in some doubt; see the notes after the results.", "structure": {"cell": {"a": 2.942, "c": 14.217}, "sites": [["V", "3a", 0, 0, 0], ["Cr", "3b", 0, 0, 0.5], ["C", "6c", 0, 0, 0.2504]], "relaxed_in": "r²SCAN", "starting_structure": "a calculated one from the Alexandria database"}, "values": {"log_moment_slope_with_log_volume": 1.44, "hydrostatic_bulk_modulus_GPa": 282}, "ground_state": {"method": "r²SCAN", "program": "dft", "energy_above_hull_meV_per_atom": 93, "magnetic_order": "antiferromagnetic"}, "notes_on_the_results": {"notes": ["With 2% less and more volume (steps of 0.02 in ln V), and the shape and atoms relaxed, in the same magnetic order, the pressure changes by +5.87 and −5.40 GPa, which is a bulk modulus of 282 GPa. Each 1% of volume changes a by 0.32% and c by 0.36%.", "The integral of the spin density's size, which is 0.62 μB per atom, changes by −2.91% when squeezed and by +2.85% when stretched, so d ln m/d ln V is 1.44.", "The remaining notes are on the crystal's structure and ground state.", "In its magnetic order, a distortion strains the crystal by up to 1.0%, which is averaged out in the structure that is given."]}, "run_times": {"this_property": ["r²SCAN relaxation in a fixed cell, 7 runs (8 atoms, 1,248 k-points, spin-polarised): from 13 s (2 steps) to 26 s (3 steps) on 16 vCPUs (AMD EPYC), summing to 2.0 min."]}}